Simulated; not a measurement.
{"formula": "Li5PS4Cl2", "space_group": "Amm2", "property": "spin–orbit splittings at the band edges", "method": {"name": "r²SCAN with spin–orbit coupling", "program": "dft", "known_error": "In our tests on 11 semiconductors with no atom heavier than tellurium, r²SCAN's split-off energies were typically 5% under the measured ones (in Carrier and Wei, arXiv:cond-mat/0403409), while its gaps are usually too narrow, and its spin splittings have had only one test against measurement (Sakano et al., arXiv:1205.3005)."}, "notes": ["The bands, and so the gap, were made self-consistent with spin–orbit coupling, with no atom moved.", "Coordinates of k are in the reciprocal axes of the conventional cell.", "The remaining notes are on the crystal's structure and ground state.", "The gap in r²SCAN is typically 20 to 30% too narrow, by our tests."], "values": {"r²SCAN_gap_without_the_coupling_eV": 3.12, "r²SCAN_gap_with_the_coupling_eV": 3.12, "valence_top_at": "zone-boundary point k = (0.5, 1, 0)", "conduction_bottom_at": "zone-boundary point k = (0, 1, 0)", "valence_spin_splitting_meV": 0, "valence_spin_splitting_coefficient_α_eV_Å": "under 0.05", "conduction_spin_splitting_meV": 0, "conduction_spin_splitting_coefficient_α_eV_Å": "under 0.05"}, "structure": {"cell": {"a": 7.181, "b": 10.397, "c": 5.97}, "sites": [["Li", "2a", 0, 0, 0], ["Li", "8f", 0.254, 0.1926, 0.4868], ["P", "2b", 0.5, 0, 0.9434], ["S", "4c", 0.2673, 0, 0.7431], ["S", "4e", 0.5, 0.1601, 0.1456], ["Cl", "4d", 0, 0.1767, 0.2341]], "relaxed_in": "r²SCAN", "starting_structure": "a calculated one from the Materials Project"}, "ground_state": {"method": "r²SCAN", "program": "dft", "energy_above_hull_meV_per_atom": 19, "magnetic_order": "none"}, "notes_on_the_results": {"notes": ["Without the coupling, neither edge is a threefold level that lies clear of the other bands, so no split-off energy is given.", "Spins at the valence edge: the band's two branches lie within 1 meV of each other. Near the zone-boundary point k = (0.5, 1, 0) they have no splitting that is linear in k, or one with a coefficient under 0.05 eV Å. The fit gives about 0.016, which is too small to be resolved here.", "Spins at the conduction edge: the band's two branches lie within 1 meV of each other. Near the zone-boundary point k = (0, 1, 0) they have no splitting that is linear in k, or one with a coefficient under 0.05 eV Å. The fit gives about 0.016, which is too small to be resolved here."]}, "run_times": {"this_property": ["r²SCAN+SOC single point with band energies (12 atoms, 48 k-points, with a search for the band edges over many further k-points): 15 s on 16 vCPUs (AMD EPYC)."]}}